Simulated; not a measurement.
{"fragment": "SiH3Cl", "formula": "SiH3Cl", "covered_by": "N(CH3)2*, 5 in the cell, or 3.7 a nm²", "face": "C54-TiSi₂(111)", "about": "Part of a network of reactions for the thermal atomic layer deposition of TiSi2 on itself. The slab was cut from the crystal at rev-vdW-DF2's lattice (a = 4.805, b = 8.267, c = 8.541 Å), and is 6.9 Å thick, with its lowest 42% of atoms held and Si outermost. In rev-vdW-DF2 it had the lowest surface energy of 26 endings of 9 low-index faces that aren't polar, each in its smallest cell, at chemical potentials midway between those of the film's equilibria with its two neighbouring solids. In rev-vdW-DF2's tests of this slab with Cl, CO and an adatom, a finer k-mesh than the energies' moved an energy of adsorption by up to 0.01 eV (1.1%), a wider cell (where the site was the same) by 0.006 eV (0.5%), and more held layers by 0.04 eV (3.5%), where the percentages are of those energies' mean size. The film is taken to be this form of the crystal, though it may grow in another, or be amorphous.", "method": "Plane-wave PAW DFT in our DFT code. rev-vdW-DF2 made the structures and vibrations, from starts that learned potentials proposed, and r²SCAN+rVV10, optB88-vdW and RPBE are single points on those structures. optB88-vdW is close kin to rev-vdW-DF2, so their agreement shows little. RPBE has no dispersion, so it binds large fragments too weakly, to the slab and to each other. A star marks what is adsorbed. Energies are electronic, with no zero-point energy unless they say so. PET-MAD ran with D3 dispersion. The slab is Ti24Si48, with its lowest 30 atoms held, in a cell of 1.36 nm² by 25 Å, with a dipole correction. Its k-mesh is 2×2 shifted for structures and 3×3 for energies, which are extrapolated from a Gaussian smearing of 0.2 eV. Each energy had a search for lower electronic states. rev-vdW-DF2's also tested for a magnet, and the other methods have spin only where it found one. In a bond or a structure the slab's atoms are marked (s) and the layer's (l), and z is from the slab's highest atom under the layer alone. Atoms count as bonded within 1.22 times the sum of their covalent radii plus 0.1 Å, and hollows of different stacking aren't told apart. Wavenumbers are with the slab held still, so by the reduced mass the stretch of a bond to one of its atoms is too low, by up to about half where that atom is much the lighter. The layer is held still too, so the stretch of a heavy atom's bond to one of its light atoms can be several times too low. The layer's copies are spectators, and whatever the equation names is added to them. Every structure has that same count, which stay whole on the slab but are arranged anew, and its energy is taken against the layer alone, as its own search arranged it, which needn't be the lowest way. What is added can squeeze the spectators into the rest of a small cell, which can cost more than on a wide face at this coverage. Only a metal atom that is added, bare or in a complex, may bond to spectators, and not if one of its ligands is their like. Any other bond to one counts as another species, and so as another step. Whether such a layer would form, or last at a process's temperature, isn't tested here.", "the_layer_alone_in_rev-vdW-DF2": {"copies_by_their_bonds": {"N to 1 Si and 1 Ti": 3, "N to 1 Si": 2}}, "known_errors": ["Against 9 binding energies of H, O and small molecules on Ru, Rh and Ir, derived from measurements, the mean absolute error was 0.33 eV (29% of the mean size) in rev-vdW-DF2, 0.49 (43%) in r²SCAN+rVV10, 0.33 (29%) in optB88-vdW and 0.29 (25%) in RPBE. In rev-vdW-DF2, all of them were too strong. RPBE's error is mostly that of NH₃ and two alkanes, which it binds too weakly or not at all. In rev-vdW-DF2, 7 differences between them of over 0.2 eV (0.61 on average) were 25% off, and 100% had the right sign. So rev-vdW-DF2 missed our pass mark (0.2 eV and 25%, with differences under 50% off and 85% right in sign). Trends between faces are barely tested. No measured case had a halogen, a precursor or a large ligand, or was on Mo or a compound.", "That check is of clean faces. Among spectators only two values were checked, water's binding among O on Ru and CO's barrier to burning among O on Rh (with 0.44 of a layer, against the measured 0.5), and the mean absolute error was 0.18 eV (20% of the mean size) in rev-vdW-DF2, 0.33 (37%) in r²SCAN+rVV10, 0.18 (21%) in optB88-vdW and 0.27 (30%) in RPBE. These are too few for a pass.", "A lower arrangement may exist. A fragment that is no step's reactant has seldom had such a start.", "Of 161 random states and tops on covered faces, a search twice as long from another seed found one lower by over 0.1 eV for 29 (18%), by 1.12 eV at most, and only a higher one for 25. It found one for 1 of the 2 that had none.", "In 14 random cases with no spin in the narrower cells, VASP's r²SCAN+rVV10 gave the saddles' heights over their two ends within 0.008 eV of this program's on average (1.0% of their mean size), and 0.04 eV at worst."], "search": "The learned potential PET-MAD relaxed 56 starts, and then 32 changes to the lowest. The starts brought the free molecule down onto the layer or into a hole in it, or took its poses from the clean face, so a lower form may lie behind a barrier. One more had DFT's state on the clean face, held while the spectators settled. Some were set aside, as it broke up (8 starts); it bonded to a spectator (1 start). Another learned potential relaxed the lowest again. DFT relaxed 6 of the proposed structures.", "reaction": "SiH3Cl(g) → SiH3Cl*", "its_energy_eV": {"covered": {"rev-vdW-DF2": -0.3, "r²SCAN+rVV10": -0.31, "optB88-vdW": -0.4, "RPBE": 0.18, "range": "0.58 eV, 195% of their mean size (0.10 eV without RPBE)", "signs": "differ, but only by RPBE's"}, "clean": {"rev-vdW-DF2": -0.28, "r²SCAN+rVV10": -0.28, "optB88-vdW": -0.35, "RPBE": 0.14}}, "rise_from_the_clean_face_eV": {"rev-vdW-DF2": -0.02, "r²SCAN+rVV10": -0.03, "optB88-vdW": -0.05, "RPBE": 0.04, "range": "0.09 eV, of values near zero (0.03 eV without RPBE)", "signs": "differ, but only by RPBE's"}, "in_rev-vdW-DF2": {"bonded": "it lies clear of the slab", "bonded_on_the_clean_face": "no bond to the slab", "bonds_to_the_slab_Å": "none, and the nearest contact is 3.21 Å", "own_bonds_Å": {"Si1–H2": 1.49, "Si1–H3": 1.49, "Si1–H4": 1.49, "Si1–Cl5": 2.08}, "bader_charge_e": -0.01, "bader_charges_e": {"Si1": 2.68, "H2": -0.64, "H3": -0.65, "H4": -0.65, "Cl5": -0.76}, "work_function_eV": {"the_layer_alone": 3.29, "with_it": 3.51}, "wavenumbers_cm-1": "21 41 43 49 69 127 511 636 651 902 916 922 2171 2188 2193", "to_the_nearest_spectators_Å": ["H4–H(l) 2.53", "H4–H(l) 2.73", "H2–H(l) 2.80"], "structure_Å": "Si1 0.00 0.00 3.94; H2 0.81 -1.21 3.65; H3 0.78 0.97 4.75; H4 -0.50 0.62 2.69; Cl5 -1.64 -0.57 5.08; H(l) -2.96 0.64 2.14; H(l) -0.36 2.96 1.28; H(l) 2.87 -2.75 2.52"}, "doubts": ["Some of these results are doubtful; see the notes after them."], "notes_on_the_results": {"doubts": ["In rev-vdW-DF2 1 of 6 starts of SiH3Cl* didn't stay as they were. The lowest of those became SiH2Cl* + H*, 0.16 eV below the given state, which may be short-lived.", "On PET-MAD 8 of 56 starts of SiH3Cl* broke up, so it may split where it reaches the slab, as most of those starts put it in a ready hole in the layer. Its state is only the lowest that stayed whole.", "SiH3Cl* on the clean face has a pose 0.24 eV lower in rev-vdW-DF2 that counts as broken, though its Si–H distance is only 1.93 Å, so its energy depends on where a bond is taken to end.", "In rev-vdW-DF2 3 of 5 starts of SiH3Cl* on the clean face didn't stay as they were. The lowest of those became SiH2Cl* + H*, 0.24 eV below the given state, which may be short-lived."]}, "run_times": ["a search for a fragment's layers with the learned potential PET-MAD (180 atoms): 5,243 s on 16 vCPUs (AMD EPYC).", "anneals by molecular dynamics, and relaxations with a learned potential, and not DFT (117 atoms): 127 s on one shared H100.", "relaxations with a learned potential, and not DFT, 2 runs (117 to 122 atoms): 2 s each on one shared H100.", "rev-vdW-DF2 relaxation of a slab in our DFT code, 10 runs (117 to 122 atoms): 136 to 391 s each on 16 vCPUs (AMD EPYC, Intel Xeon).", "rev-vdW-DF2 single point on a slab in our DFT code, with a search for lower electronic states, 6 runs (117 to 122 atoms): 24 to 1,005 s each on 16 vCPUs (AMD EPYC, Intel Xeon).", "a search for a fragment's poses with the learned potential PET-MAD (77 atoms): 206 s on 16 vCPUs (AMD EPYC).", "a search for a fragment's poses among spectators with the learned potential PET-MAD (122 atoms): 1,629 s on 16 vCPUs (Intel Xeon).", "a search for spectators' places around a held fragment with the learned potential PET-MAD (122 atoms): 193 s on 16 vCPUs (AMD EPYC).", "r²SCAN+rVV10 single point on a slab in our DFT code, with a search for lower electronic states, 4 runs (117 to 122 atoms): 179 to 380 s each on 16 vCPUs (AMD EPYC, Intel Xeon).", "optB88-vdW single point on a slab in our DFT code, with a search for lower electronic states, 4 runs (117 to 122 atoms): 46 to 151 s each on 16 vCPUs (AMD EPYC, Intel Xeon).", "RPBE single point on a slab in our DFT code, with a search for lower electronic states, 4 runs (117 to 122 atoms): 34 to 59 s each on 16 vCPUs (AMD EPYC, Intel Xeon).", "rev-vdW-DF2 force constants of an adsorbate by finite differences in our DFT code (122 atoms): 515 s on 16 vCPUs (AMD EPYC).", "rev-vdW-DF2 relaxation with a molecule's height held in our DFT code, with the learned potential PET-MAD choosing the steps, 2 runs (122 atoms): 154 to 242 s each on 16 vCPUs (AMD EPYC, Intel Xeon)."]}